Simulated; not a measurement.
{"formula": "Pt2Ge", "space_group": "P-62m", "property": "band gap", "method": {"name": "HSE06, without phonons or spin–orbit coupling", "program": "dft", "known_error": "In our tests HSE06 closed several narrow gaps, of up to 0.3 eV, and an optical one of 0.75 eV. A zero can also be false where the real crystal has a lower symmetry."}, "notes": ["The remaining notes are on the crystal's structure and ground state.", "A real form can lie above another if it is made at high pressure or temperature. DFT can also misrank two forms, as r²SCAN puts rutile above anatase, and hcp Co above bcc."], "structure": {"cell": {"a": 6.724, "c": 3.558}, "sites": [["Pt", "3f", 0.3783, 0, 0], ["Pt", "3g", 0.7172, 0, 0.5], ["Ge", "1a", 0, 0, 0], ["Ge", "2d", "1/3", "2/3", 0.5]], "relaxed_in": "r²SCAN", "starting_structure": "a calculated one from the Materials Project"}, "values": {"band_gap_eV": 0.0, "band_gap_with_spin_orbit_eV": null}, "ground_state": {"method": "r²SCAN", "program": "dft", "energy_above_hull_meV_per_atom": 68, "band_gap_eV": 0.0, "band_gap_with_spin_orbit_eV": 0.0, "magnetic_order": "none"}, "notes_on_the_results": {"notes": ["HSE06 with spin–orbit coupling wasn't run, since so plain a metal would have no gap with it either.", "The remaining notes are on the crystal's structure and ground state.", "The crystal lies 68 meV per atom above another structure of this formula, one built by analogy with a form of Pt₂Si, in space group I4/mmm."]}, "run_times": {"this_property": ["HSE06 single point with band energies (9 atoms, 128 k-points, bands at 4 k-points): 66 s on 16 vCPUs (AMD EPYC)."]}}